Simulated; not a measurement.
{"material": "TiOs on 4H-SiC(000-1)", "family": "contacts to silicon carbide", "design": {"semiconductor": "4H-SiC", "face": "(000-1)", "contact": "TiOs"}, "name": "TiOs on 4H-SiC(000-1)", "semiconductor": "4H-SiC", "semiconductor_face": "(000-1)", "contact": "TiOs", "contact_structure": "relaxed from COD 1537945", "contact_space_group": "Pm-3m", "spin": "none, so any magnetic order is left out", "terminating_element": null, "segregated_element": null, "method": "Periodic cells of alternating semiconductor and contact, each with two interfaces and its own orientation of the contact, which takes the strain. The learned potential PET-MAD chose each cell's endings and arrangement. Our DFT code then relaxed all but the semiconductor's middle in r²SCAN (PAW, 480 eV). A barrier joins r²SCAN's Fermi level to the bulk's HSE06 band edges through the electrostatic potential in that middle, with spin–orbit coupling in the valence edge. It is the named face's, and the interface energy is the mean of that face's and the opposite one's. The interface energy is against the bulk semiconductor and the strained contact, whose strain energy is the learned potential's, at the chemical potentials given, which are in the middle of any range that is left free, and against the pure element for any added atoms. That with no reservoir has each cell at the potentials that favour it least, of those that the two crystals allow. A relaxation has settled once its forces are under 0.12 eV/Å and the next step promises under 0.03 eV, or once they are under 0.35 eV/Å and two steps have gained under 0.03 eV.", "check_against_measurements": {"summary": "This method failed its comparison with measurements on such contacts. Against 8 published barriers of cleanly laid or reacted contacts on bare 6H-SiC, it was 0.39 eV off (root mean square), and 0.18 eV too high on average. Seven more, on oxygen-covered 3C-SiC, were 0.71 eV too low. Over all 15, the difference between two contacts was 0.51 eV off, which is worse than the 0.41 eV of predicting none, and had the right sign in only 12 of 23 pairs that differ by 0.2 eV or more. Most compounds, and interface energies, are unchecked. The calculated gaps are 0.11 to 0.14 eV under the measured ones in Hara's thesis (Kyoto University). So these values are this method's, and aren't known to be a real contact's.", "properties": {}}, "notes": ["with one cell, the barrier is that of the arrangement found, and another search could give a different one", "on this polar face the barrier is rough, as the potential's slope in the semiconductor's middle is followed in a straight line to the face", "every interface is clean and at 0 K; the search lets the outer 3 to 4 Å of each crystal mix, which for a reactive metal can take up most or all of the contact, as that may be only 11 Å thick", "the search is short and can miss the lowest arrangement, and the barriers have no image lowering or band bending", "the k-mesh is shifted to leave out the zone's centre, so states at a band's very edge aren't sampled; a negative barrier means that the Fermi level lies in the band, and its size is rough", "VASP supplied the band edges' small steps from the k-mesh to the true extrema, and the spin–orbit shift", "the search could add or remove outer atoms, so the element that meets the contact needn't be the one that usually ends this face"], "electron_barrier_eV": 1.58, "hole_barrier_eV": 1.56, "hse06_band_gap_eV": 3.14, "interface_energy_J_per_m2": 2.7, "interface_energy_with_no_reservoir_J_per_m2": 2.93, "values_are": "means over the cells", "cells_without_a_result": 0, "barrier_standard_error_eV": 0.27, "barrier_standard_error_is": "from the 0.27 eV by which such a contact's cells usually scatter", "chemical_potentials_against_the_elements_eV": {"Si": -0.36, "C": -0.36, "Ti": -0.81, "Os": -0.81}, "cells": [{"contact_face": "(111)", "contact_strains_percent": [5.9, 5.9], "area_angstrom2": 73.7, "formula": "C66Os28Si72Ti28", "electron_barrier_eV": 1.58, "hole_barrier_eV": 1.56, "interface_energy_J_per_m2": 2.7, "rough_electron_barrier_at_the_opposite_face_eV": 1.15, "k_mesh": [4, 4, 1], "largest_force_eV_per_angstrom": 0.063, "relaxation_settled": true, "thickest_mixed_layer_angstrom": 0.0, "contact_atoms": 56, "contact_atoms_over_3.6_angstrom_from_the_semiconductors": 31, "structure_from_the_learned_potential": {"lattice_angstrom": [[9.227, 0.0, 0.0], [4.614, 7.991, 0.0], [-5.314, -3.377, 31.949]], "species": ["Os", "Os", "Os", "Os", "Ti", "Ti", "Ti", "Ti", "Os", "Os", "Os", "Os", "Ti", "Ti", "Ti", "Ti", "C", "C", "C", "Si", "Si", "Si", "Si", "Si", "C", "C", "Si", "C", "Si", "C", "C", "C", "C", "C", "Si", "C", "Si", "Si", "Si", "Si", "Si", "Si", "Si", "Si", "Si", "Si", "C", "C", "C", "C", "C", "C", "C", "C", "C", "Si", "Si", "Si", "Si", "Si", "Si", "Si", "Si", "Si", "C", "C", "C", "C", "C", "C", "C", "C", "C", "Si", "Si", "Si", "Si", "Si", "Si", "Si", "Si", "Si", "C", "C", "C", "C", "C", "C", "C", "C", "C", "Si", "Si", "Si", "Si", "Si", "Si", "Si", "Si", "Si", "C", "C", "C", "C", "C", "C", "C", "C", "C", "Si", "Si", "Si", "Si", "Si", "Si", "Si", "Si", "Si", "C", "C", "C", "C", "C", "C", "C", "C", "C", "Si", "Si", "Si", "Si", "Si", "Si", "Si", "Si", "Si", "C", "C", "C", "C", "C", "C", "C", "C", "C", "Si", "Si", "Si", "Si", "Si", "Si", "Si", "Si", "Si", "Os", "Os", "Os", "Os", "Ti", "Ti", "Ti", "Ti", "Os", "Os", "Os", "Os", "Ti", "Ti", "Ti", "Ti", "Os", "Os", "Os", "Os", "Ti", "Ti", "Ti", "Ti", "Os", "Os", "Os", "Os", "Ti", "Ti", "Ti", "Ti", "Os", "Os", "Os", "Os", "Ti", "Ti", "Ti", "Ti"], "cartesian_positions_angstrom": [[5.749, 0.995, -12.359], [8.091, 4.998, -12.339], [3.52, 4.998, -12.331], [1.208, 1.006, -12.349], [8.17, 7.63, -11.459], [5.801, 3.68, -11.346], [10.42, 3.738, -11.386], [12.723, 7.67, -11.398], [3.494, 2.396, -10.591], [7.879, 2.229, -10.602], [5.74, 6.387, -10.553], [10.584, 6.343, -10.603], [5.75, 0.964, -9.906], [8.194, 4.973, -9.893], [3.543, 5.028, -9.897], [1.21, 1.239, -9.918], [9.404, 3.218, -9.675], [3.555, 0.511, -9.476], [7.497, 7.141, -9.523], [6.161, 3.544, -8.152], [10.76, 6.234, -8.084], [4.753, 6.317, -8.011], [7.739, 0.909, -8.019], [9.322, 3.508, -7.871], [6.093, 1.745, -7.452], [4.626, 4.449, -7.444], [4.426, 0.807, -7.729], [7.706, 4.471, -7.436], [7.69, 6.364, -7.75], [12.344, 7.108, -7.377], [10.821, 4.448, -7.299], [9.166, 1.793, -7.161], [9.277, 7.072, -7.153], [3.061, 1.801, -7.046], [3.071, 3.417, -7.946], [6.155, 7.105, -7.079], [1.535, 0.893, -7.549], [6.137, 1.768, -5.429], [7.689, 4.445, -5.424], [9.258, 7.085, -5.302], [9.194, 1.783, -5.299], [10.79, 4.455, -5.387], [12.31, 7.103, -5.426], [3.074, 1.801, -5.225], [4.61, 4.45, -5.447], [6.141, 7.093, -5.248], [7.66, 0.882, -4.75], [9.227, 3.574, -4.752], [10.795, 6.212, -4.727], [1.52, 0.896, -4.675], [3.09, 3.583, -4.715], [4.596, 6.203, -4.733], [4.625, 0.886, -4.712], [6.15, 3.551, -4.812], [7.698, 6.199, -4.715], [7.69, 0.888, -2.832], [9.227, 3.552, -2.832], [10.765, 6.215, -2.832], [1.538, 0.888, -2.832], [3.076, 3.552, -2.832], [4.614, 6.215, -2.832], [4.614, 0.888, -2.832], [6.152, 3.552, -2.832], [7.69, 6.215, -2.832], [0.0, 0.0, -2.209], [1.538, 2.664, -2.209], [3.076, 5.327, -2.209], [3.076, 0.0, -2.209], [4.614, 2.664, -2.209], [6.152, 5.327, -2.209], [6.152, 0.0, -2.209], [7.69, 2.664, -2.209], [9.227, 5.327, -2.209], [0.0, 0.0, -0.315], [1.538, 2.664, -0.315], [3.076, 5.327, -0.315], [3.076, 0.0, -0.315], [4.614, 2.664, -0.315], [6.152, 5.327, -0.315], [6.152, 0.0, -0.315], [7.69, 2.664, -0.315], [9.227, 5.327, -0.315], [7.69, 0.888, 0.315], [9.227, 3.552, 0.315], [10.765, 6.215, 0.315], [1.538, 0.888, 0.315], [3.076, 3.552, 0.315], [4.614, 6.215, 0.315], [4.614, 0.888, 0.315], [6.152, 3.552, 0.315], [7.69, 6.215, 0.315], [7.69, 0.888, 2.203], [9.227, 3.552, 2.203], [10.765, 6.215, 2.203], [1.538, 0.888, 2.203], [3.076, 3.552, 2.203], [4.614, 6.215, 2.203], [4.614, 0.888, 2.203], [6.152, 3.552, 2.203], [7.69, 6.215, 2.203], [6.152, 1.776, 2.826], [7.69, 4.44, 2.826], [9.227, 7.103, 2.826], [9.227, 1.776, 2.826], [10.765, 4.44, 2.826], [12.303, 7.103, 2.826], [3.076, 1.776, 2.826], [4.614, 4.44, 2.826], [6.152, 7.103, 2.826], [6.173, 1.769, 4.716], [7.685, 4.436, 4.714], [9.226, 7.086, 4.713], [9.229, 1.772, 4.734], [10.75, 4.447, 4.714], [12.302, 7.102, 4.752], [3.073, 1.773, 4.704], [4.619, 4.459, 4.715], [6.149, 7.107, 4.733], [7.709, 0.88, 5.409], [9.214, 3.554, 5.357], [10.752, 6.208, 5.396], [1.537, 0.886, 5.376], [3.072, 3.567, 5.284], [4.617, 6.233, 5.404], [4.627, 0.877, 5.284], [6.149, 3.549, 5.339], [7.685, 6.202, 5.356], [3.069, 3.584, 7.13], [4.64, 0.865, 7.13], [6.128, 3.535, 7.216], [9.202, 3.547, 7.249], [7.673, 6.195, 7.247], [1.556, 0.894, 7.286], [10.75, 6.207, 7.318], [4.622, 6.248, 7.336], [7.73, 0.874, 7.345], [4.565, 2.635, 7.711], [7.734, 7.986, 7.777], [10.783, 2.7, 7.777], [3.095, 5.323, 7.871], [6.161, 0.02, 7.874], [7.654, 2.656, 7.886], [6.128, 5.296, 7.882], [9.188, 5.306, 7.951], [0.067, 0.028, 8.077], [4.139, 2.395, 9.495], [3.544, 0.119, 9.585], [1.864, 3.006, 9.585], [6.282, 5.041, 9.759], [7.515, 2.931, 9.763], [2.98, 5.104, 9.78], [5.917, 0.042, 9.782], [8.702, 5.04, 9.818], [0.169, 0.017, 10.166], [5.432, 3.138, 11.156], [7.23, 6.768, 11.164], [9.475, 2.941, 11.179], [12.059, 6.963, 11.202], [2.749, 1.606, 11.799], [7.389, 1.577, 11.968], [5.042, 5.608, 11.973], [9.752, 5.643, 12.023], [5.066, 0.299, 12.78], [0.474, 0.287, 12.777], [2.783, 4.252, 12.783], [7.443, 4.318, 12.896], [5.086, 2.944, 13.65], [7.401, 6.95, 13.673], [9.708, 2.956, 13.678], [12.014, 6.948, 13.716], [5.081, 5.62, 14.523], [2.779, 1.615, 14.467], [9.729, 5.629, 14.526], [7.398, 1.608, 14.524], [5.082, 0.297, 15.33], [7.397, 4.285, 15.343], [0.488, 0.294, 15.358], [2.788, 4.269, 15.326], [12.014, 6.949, 16.235], [9.705, 2.95, 16.229], [7.398, 6.949, 16.23], [5.094, 2.948, 16.206], [2.784, 1.617, 17.038], [5.085, 5.623, 17.058], [7.407, 1.613, 17.064], [9.709, 5.621, 17.071], [5.086, 0.297, 17.93], [7.401, 4.286, 17.96], [0.488, 0.292, 17.949], [2.789, 4.267, 17.901], [9.709, 2.958, 18.796], [12.014, 6.958, 18.782], [5.117, 2.953, 18.732], [7.384, 6.942, 18.797]]}, "structure_relaxed_in_r2scan": {"lattice_angstrom": [[9.227, 0.0, 0.0], [4.614, 7.991, 0.0], [-5.386, -3.254, 31.994]], "species": ["Os", "Os", "Os", "Os", "Ti", "Ti", "Ti", "Ti", "Os", "Os", "Os", "Os", "Ti", "Ti", "Ti", "Ti", "C", "C", "C", "Si", "Si", "Si", "Si", "Si", "C", "C", "Si", "C", "Si", "C", "C", "C", "C", "C", "Si", "C", "Si", "Si", "Si", "Si", "Si", "Si", "Si", "Si", "Si", "Si", "C", "C", "C", "C", "C", "C", "C", "C", "C", "Si", "Si", "Si", "Si", "Si", "Si", "Si", "Si", "Si", "C", "C", "C", "C", "C", "C", "C", "C", "C", "Si", "Si", "Si", "Si", "Si", "Si", "Si", "Si", "Si", "C", "C", "C", "C", "C", "C", "C", "C", "C", "Si", "Si", "Si", "Si", "Si", "Si", "Si", "Si", "Si", "C", "C", "C", "C", "C", "C", "C", "C", "C", "Si", "Si", "Si", "Si", "Si", "Si", "Si", "Si", "Si", "C", "C", "C", "C", "C", "C", "C", "C", "C", "Si", "Si", "Si", "Si", "Si", "Si", "Si", "Si", "Si", "C", "C", "C", "C", "C", "C", "C", "C", "C", "Si", "Si", "Si", "Si", "Si", "Si", "Si", "Si", "Si", "Os", "Os", "Os", "Os", "Ti", "Ti", "Ti", "Ti", "Os", "Os", "Os", "Os", "Ti", "Ti", "Ti", "Ti", "Os", "Os", "Os", "Os", "Ti", "Ti", "Ti", "Ti", "Os", "Os", "Os", "Os", "Ti", "Ti", "Ti", "Ti", "Os", "Os", "Os", "Os", "Ti", "Ti", "Ti", "Ti"], "cartesian_positions_angstrom": [[5.881, 0.918, -12.362], [8.203, 4.909, -12.339], [3.654, 4.931, -12.351], [1.309, 0.916, -12.42], [8.344, 7.515, -11.432], [5.942, 3.615, -11.328], [10.544, 3.708, -11.358], [12.856, 7.594, -11.389], [3.636, 2.391, -10.582], [7.991, 2.146, -10.584], [5.846, 6.306, -10.564], [10.749, 6.219, -10.629], [5.828, 0.887, -9.914], [8.295, 4.922, -9.878], [3.686, 4.976, -9.905], [1.407, 1.142, -10.018], [9.515, 3.121, -9.671], [3.712, 0.456, -9.54], [7.578, 7.094, -9.551], [6.163, 3.542, -8.213], [10.786, 6.215, -8.097], [4.753, 6.31, -7.973], [7.785, 0.92, -8.025], [9.361, 3.47, -7.867], [6.108, 1.74, -7.462], [4.637, 4.439, -7.432], [4.453, 0.796, -7.752], [7.732, 4.466, -7.46], [7.699, 6.364, -7.766], [12.357, 7.117, -7.368], [10.839, 4.436, -7.287], [9.175, 1.791, -7.113], [9.289, 7.063, -7.16], [3.06, 1.768, -7.082], [3.08, 3.41, -7.939], [6.169, 7.107, -7.086], [1.504, 0.892, -7.628], [6.143, 1.764, -5.433], [7.698, 4.44, -5.43], [9.261, 7.082, -5.311], [9.194, 1.782, -5.284], [10.796, 4.447, -5.382], [12.316, 7.102, -5.419], [3.078, 1.786, -5.253], [4.614, 4.444, -5.444], [6.149, 7.091, -5.259], [7.662, 0.876, -4.732], [9.234, 3.574, -4.735], [10.797, 6.209, -4.725], [1.525, 0.892, -4.675], [3.096, 3.568, -4.716], [4.604, 6.198, -4.727], [4.63, 0.881, -4.71], [6.155, 3.548, -4.812], [7.704, 6.196, -4.712], [7.69, 0.888, -2.832], [9.227, 3.552, -2.832], [10.765, 6.215, -2.832], [1.538, 0.888, -2.832], [3.076, 3.552, -2.832], [4.614, 6.215, -2.832], [4.614, 0.888, -2.832], [6.152, 3.552, -2.832], [7.69, 6.215, -2.832], [0.0, 0.0, -2.209], [1.538, 2.664, -2.209], [3.076, 5.327, -2.209], [3.076, 0.0, -2.209], [4.614, 2.664, -2.209], [6.152, 5.327, -2.209], [6.152, 0.0, -2.209], [7.69, 2.664, -2.209], [9.227, 5.327, -2.209], [0.0, 0.0, -0.315], [1.538, 2.664, -0.315], [3.076, 5.327, -0.315], [3.076, 0.0, -0.315], [4.614, 2.664, -0.315], [6.152, 5.327, -0.315], [6.152, 0.0, -0.315], [7.69, 2.664, -0.315], [9.227, 5.327, -0.315], [7.69, 0.888, 0.315], [9.227, 3.552, 0.315], [10.765, 6.215, 0.315], [1.538, 0.888, 0.315], [3.076, 3.552, 0.315], [4.614, 6.215, 0.315], [4.614, 0.888, 0.315], [6.152, 3.552, 0.315], [7.69, 6.215, 0.315], [7.69, 0.888, 2.203], [9.227, 3.552, 2.203], [10.765, 6.215, 2.203], [1.538, 0.888, 2.203], [3.076, 3.552, 2.203], [4.614, 6.215, 2.203], [4.614, 0.888, 2.203], [6.152, 3.552, 2.203], [7.69, 6.215, 2.203], [6.152, 1.776, 2.826], [7.69, 4.44, 2.826], [9.227, 7.103, 2.826], [9.227, 1.776, 2.826], [10.765, 4.44, 2.826], [12.303, 7.103, 2.826], [3.076, 1.776, 2.826], [4.614, 4.44, 2.826], [6.152, 7.103, 2.826], [6.175, 1.769, 4.719], [7.685, 4.438, 4.714], [9.228, 7.088, 4.718], [9.227, 1.772, 4.733], [10.751, 4.449, 4.718], [12.304, 7.104, 4.756], [3.072, 1.774, 4.707], [4.62, 4.459, 4.718], [6.146, 7.103, 4.731], [7.71, 0.883, 5.408], [9.213, 3.555, 5.353], [10.755, 6.21, 5.4], [1.534, 0.883, 5.359], [3.074, 3.568, 5.283], [4.616, 6.23, 5.402], [4.628, 0.88, 5.283], [6.15, 3.549, 5.334], [7.684, 6.204, 5.352], [3.064, 3.58, 7.128], [4.636, 0.87, 7.128], [6.134, 3.538, 7.213], [9.2, 3.553, 7.245], [7.673, 6.196, 7.243], [1.543, 0.885, 7.265], [10.756, 6.215, 7.335], [4.622, 6.243, 7.339], [7.728, 0.876, 7.354], [4.564, 2.64, 7.701], [7.726, 7.994, 7.766], [10.775, 2.688, 7.764], [3.093, 5.314, 7.884], [6.152, 0.027, 7.887], [7.658, 2.664, 7.892], [6.132, 5.294, 7.885], [9.188, 5.313, 7.946], [0.065, 0.021, 8.069], [4.187, 2.445, 9.494], [3.499, 0.165, 9.574], [1.867, 2.932, 9.57], [6.312, 5.055, 9.766], [7.55, 2.956, 9.772], [3.046, 5.07, 9.796], [5.93, 0.123, 9.798], [8.715, 5.064, 9.814], [0.222, -0.044, 10.192], [5.45, 3.153, 11.173], [7.253, 6.803, 11.166], [9.526, 3.022, 11.198], [12.044, 6.955, 11.2], [2.692, 1.597, 11.908], [7.413, 1.594, 11.953], [5.042, 5.61, 11.964], [9.776, 5.661, 12.043], [5.077, 0.329, 12.82], [0.488, 0.302, 12.809], [2.804, 4.26, 12.824], [7.459, 4.346, 12.911], [5.108, 2.962, 13.665], [7.42, 6.951, 13.702], [9.712, 2.987, 13.713], [12.038, 6.972, 13.735], [5.104, 5.654, 14.529], [2.792, 1.635, 14.491], [9.751, 5.657, 14.534], [7.434, 1.631, 14.525], [5.118, 0.319, 15.351], [7.42, 4.308, 15.364], [0.518, 0.32, 15.381], [2.821, 4.304, 15.354], [12.049, 6.986, 16.256], [9.742, 2.982, 16.252], [7.435, 6.982, 16.25], [5.132, 2.976, 16.224], [2.834, 1.655, 17.083], [5.134, 5.665, 17.089], [7.454, 1.643, 17.094], [9.757, 5.653, 17.089], [5.145, 0.344, 17.955], [7.444, 4.33, 17.988], [0.534, 0.334, 17.984], [2.853, 4.308, 17.919], [9.766, 3.004, 18.825], [12.076, 7.0, 18.829], [5.182, 2.997, 18.748], [7.46, 6.981, 18.839]]}}], "notes_on_the_results": {"notes": ["the search could add or remove atoms at the chemical potentials given, as if from a reservoir, and the interface energy includes what that gained; had the two crystals been their only source, with pure elements left over, the same cells would give 2.93 J/m², or less if those elements reacted in turn"]}, "run_times": ["structure search with the learned potential PET-MAD, 2 runs (167 to 194 atoms): 1,048 to 1,196 s each on 16 vCPUs (AMD EPYC).", "r²SCAN relaxation in our DFT code (194 atoms): 457 s on 16 vCPUs (Intel Xeon).", "r²SCAN single point in our DFT code (194 atoms): 1,125 s on 16 vCPUs (Intel Xeon)."]}